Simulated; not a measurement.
{"series": "A free film of polar orthorhombic (Pca2₁) HfO2 with (001) faces, 4 layers of cations thick, at its crystal's own lattice, with 2 × (H2O taken up) on each face of the cell", "what_changes": "what cancels the polarisation's bound charge", "about": "These values are gathered from the members' own records, and the series may have further members that aren't given here. A pair of members is compared in the methods that have both. The methods disagree on it if two put it in opposite orders, each by more than any stated margin, and it's otherwise too close to tell if one is within that margin. Signs are counted likewise. A percentage is null where the mean size is within the margin. Agreement between methods doesn't show that they're right.", "quantities": [{"quantity": "the film's energy over the compound's usual crystal, against free H2O at 0 K, in meV per cation", "methods_and_checks": [{"for": ["nothing"], "about": "Single points, in VASP unless another code is named, on r²SCAN+rVV10 structures that the learned potential PET-MAD searched, at 0 K with static nuclei. One-shot HSE06 is HSE06's energy and levels on r²SCAN+rVV10's orbitals, without self-consistency. r²SCAN+rVV10's adsorption energies of water, with no vibrations, against 10 heats measured on oxides' powders: 39% off on average (our mark is 25%), and 10 are too large in size; the changes between them are 59% off (mark 50%), and 26 of 33 go the right way. This missed our marks. r²SCAN+rVV10's adsorption energies of water and ammonia, with no vibrations, against 6 from thermal desorption off single faces of TiO2 and MgO: 24% off on average (our mark is 25%), and 5 are too large in size; the changes between them are 40% off (mark 50%), and 6 of 6 go the right way. This met our marks. r²SCAN+rVV10's surface energies with water, against 7 measured on powders: 62% off on average (our mark is 25%), and 0 are too large in size; the changes between them are 92% off (mark 50%), and 13 of 17 go the right way. This missed our marks. A search with twice the effort, from another seed, found a lower form, by over 0.02 J/m², in 3 of 34 films with an ending or moved ions that keep their phase. The largest gain was 0.09 J/m², or 8% of their mean surface energy. The records give the forms so found, but a film with no such start may have missed as much."}, {"for": ["1 × (H⁺ taken off on the polarisation's positive face and H⁺ added on its negative one)"], "about": "Single points, in VASP unless another code is named, on r²SCAN+rVV10 structures that the learned potential PET-MAD searched, at 0 K with static nuclei. One-shot HSE06 is HSE06's energy and levels on r²SCAN+rVV10's orbitals, without self-consistency. It hasn't been checked against measurements. A search with twice the effort, from another seed, found a lower form, by over 0.02 J/m², in 3 of 34 films with an ending or moved ions that keep their phase. The largest gain was 0.09 J/m², or 8% of their mean surface energy. The records give the forms so found, but a film with no such start may have missed as much."}], "members": [{"member": "nothing", "note": "A film that we count as having left this phase is 0.20 J/m² lower in r²SCAN+rVV10. Its faces have over 11 μC/cm² of uncancelled charge. Any faces with which it leaves its phase are passed over, so its faces needn't be those that it has at other thicknesses.", "r²SCAN+rVV10": 72.6, "r²SCAN": 66.3, "PBEsol": 50.9, "LDA": -95.6, "one-shot HSE06": 120.1, "HSE06": 117.5}, {"member": "1 × (H⁺ taken off on the polarisation's positive face and H⁺ added on its negative one)", "r²SCAN+rVV10": -30.1, "r²SCAN": -30.7, "PBEsol": -59.4, "LDA": -206.7, "one-shot HSE06": 32.0, "HSE06": 30.4}], "agreement": {"margin": 3.0, "all methods": {"on_each_member's_sign": {"agree": 0, "disagree": 2}, "on_each_pair's_order": {"agree": 1, "disagree": 0}}, "r²SCAN against r²SCAN+rVV10": {"on_each_member's_sign": {"agree": 2, "disagree": 0}, "on_each_pair's_order": {"agree": 1, "disagree": 0}, "mean_difference": -3.45, "mean_absolute_difference_as_percent_of_the_mean_size": 6.7, "mean_absolute_difference_in_changes_between_members_as_percent_of_their_mean_size": 5.6}, "PBEsol against r²SCAN+rVV10": {"on_each_member's_sign": {"agree": 2, "disagree": 0}, "on_each_pair's_order": {"agree": 1, "disagree": 0}, "mean_difference": -25.5, "mean_absolute_difference_as_percent_of_the_mean_size": 49.7, "mean_absolute_difference_in_changes_between_members_as_percent_of_their_mean_size": 7.4}, "LDA against r²SCAN+rVV10": {"on_each_member's_sign": {"agree": 1, "disagree": 1}, "on_each_pair's_order": {"agree": 1, "disagree": 0}, "mean_difference": -172.0, "mean_absolute_difference_as_percent_of_the_mean_size": 335.7, "mean_absolute_difference_in_changes_between_members_as_percent_of_their_mean_size": 8.2}, "one-shot HSE06 against r²SCAN+rVV10": {"on_each_member's_sign": {"agree": 1, "disagree": 1}, "on_each_pair's_order": {"agree": 1, "disagree": 0}, "mean_difference": 54.8, "mean_absolute_difference_as_percent_of_the_mean_size": 106.7, "mean_absolute_difference_in_changes_between_members_as_percent_of_their_mean_size": 14.2}, "HSE06 against r²SCAN+rVV10": {"on_each_member's_sign": {"agree": 1, "disagree": 1}, "on_each_pair's_order": {"agree": 1, "disagree": 0}, "mean_difference": 52.7, "mean_absolute_difference_as_percent_of_the_mean_size": 102.6, "mean_absolute_difference_in_changes_between_members_as_percent_of_their_mean_size": 15.2}}}, {"quantity": "the film's gap, in eV", "methods_and_checks": ["Single points, in VASP unless another code is named, on r²SCAN+rVV10 structures that the learned potential PET-MAD searched, at 0 K with static nuclei. One-shot HSE06 is HSE06's energy and levels on r²SCAN+rVV10's orbitals, without self-consistency. The crystals' ionisation energies in HSE06, one-shot or self-consistent, against 9 from photoemission on oxides and GaN: 7% off on average (our mark is 10%), and 3 are too large in size; the changes between them are 71% off (mark 50%), and 24 of 27 go the right way. This missed our marks. A search with twice the effort, from another seed, found a lower form, by over 0.02 J/m², in 3 of 34 films with an ending or moved ions that keep their phase. The largest gain was 0.09 J/m², or 8% of their mean surface energy. The records give the forms so found, but a film with no such start may have missed as much. With hydrogen on the faces, the levels depend on which of several nearly tied arrangements is lowest. In 33 of our first 94 watered films with several forms, those within 0.1 eV of each other differed by over 0.5 eV in the vacuum's step, and by up to 1.9 eV, or 30% of an ionisation energy. One-shot gaps are wider than self-consistent ones by 10% in TiO2, 32% in CeO2, and within 5% of them in our other compounds that had both."], "members": [{"member": "nothing", "note": "A film that we count as having left this phase is 0.20 J/m² lower in r²SCAN+rVV10. Its faces have over 11 μC/cm² of uncancelled charge. Any faces with which it leaves its phase are passed over, so its faces needn't be those that it has at other thicknesses.", "r²SCAN+rVV10": 3.59, "one-shot HSE06": 4.36, "HSE06": 4.22}, {"member": "1 × (H⁺ taken off on the polarisation's positive face and H⁺ added on its negative one)", "r²SCAN+rVV10": 4.83, "one-shot HSE06": 5.58, "HSE06": 5.47}], "agreement": {"margin": 0.05, "all methods": {"on_each_member's_sign": {"agree": 2, "disagree": 0}, "on_each_pair's_order": {"agree": 1, "disagree": 0}}, "one-shot HSE06 against r²SCAN+rVV10": {"on_each_member's_sign": {"agree": 2, "disagree": 0}, "on_each_pair's_order": {"agree": 1, "disagree": 0}, "mean_difference": 0.76, "mean_absolute_difference_as_percent_of_the_mean_size": 18.1, "mean_absolute_difference_in_changes_between_members_as_percent_of_their_mean_size": 1.6}, "HSE06 against r²SCAN+rVV10": {"on_each_member's_sign": {"agree": 2, "disagree": 0}, "on_each_pair's_order": {"agree": 1, "disagree": 0}, "mean_difference": 0.635, "mean_absolute_difference_as_percent_of_the_mean_size": 15.1, "mean_absolute_difference_in_changes_between_members_as_percent_of_their_mean_size": 0.8}}}, {"quantity": "the vacuum's level beside the polarisation's negative face, over that beside its positive one, in eV", "methods_and_checks": ["Single points, in VASP unless another code is named, on r²SCAN+rVV10 structures that the learned potential PET-MAD searched, at 0 K with static nuclei. One-shot HSE06 is HSE06's energy and levels on r²SCAN+rVV10's orbitals, without self-consistency. It hasn't been checked against measurements. A search with twice the effort, from another seed, found a lower form, by over 0.02 J/m², in 3 of 34 films with an ending or moved ions that keep their phase. The largest gain was 0.09 J/m², or 8% of their mean surface energy. The records give the forms so found, but a film with no such start may have missed as much. With hydrogen on the faces, the levels depend on which of several nearly tied arrangements is lowest. In 33 of our first 94 watered films with several forms, those within 0.1 eV of each other differed by over 0.5 eV in the vacuum's step, and by up to 1.9 eV, or 30% of an ionisation energy."], "members": [{"member": "nothing", "note": "A film that we count as having left this phase is 0.20 J/m² lower in r²SCAN+rVV10. Its faces have over 11 μC/cm² of uncancelled charge. Any faces with which it leaves its phase are passed over, so its faces needn't be those that it has at other thicknesses.", "r²SCAN+rVV10": 0.72, "r²SCAN": 0.72, "PBEsol": 0.6, "LDA": 0.58}, {"member": "1 × (H⁺ taken off on the polarisation's positive face and H⁺ added on its negative one)", "r²SCAN+rVV10": -0.55, "r²SCAN": -0.55, "PBEsol": -0.52, "LDA": -0.52}], "agreement": {"margin": 0.05, "all methods": {"on_each_member's_sign": {"agree": 2, "disagree": 0}, "on_each_pair's_order": {"agree": 1, "disagree": 0}}, "r²SCAN against r²SCAN+rVV10": {"on_each_member's_sign": {"agree": 2, "disagree": 0}, "on_each_pair's_order": {"agree": 1, "disagree": 0}, "mean_difference": 0.0, "mean_absolute_difference_as_percent_of_the_mean_size": 0.0, "mean_absolute_difference_in_changes_between_members_as_percent_of_their_mean_size": 0.0}, "PBEsol against r²SCAN+rVV10": {"on_each_member's_sign": {"agree": 2, "disagree": 0}, "on_each_pair's_order": {"agree": 1, "disagree": 0}, "mean_difference": -0.045, "mean_absolute_difference_as_percent_of_the_mean_size": 11.8, "mean_absolute_difference_in_changes_between_members_as_percent_of_their_mean_size": 11.8}, "LDA against r²SCAN+rVV10": {"on_each_member's_sign": {"agree": 2, "disagree": 0}, "on_each_pair's_order": {"agree": 1, "disagree": 0}, "mean_difference": -0.055, "mean_absolute_difference_as_percent_of_the_mean_size": 13.4, "mean_absolute_difference_in_changes_between_members_as_percent_of_their_mean_size": 13.4}}}, {"quantity": "the polar shift in the film's middle, as a percentage of the crystal's", "methods_and_checks": ["Single points, in VASP unless another code is named, on r²SCAN+rVV10 structures that the learned potential PET-MAD searched, at 0 K with static nuclei. One-shot HSE06 is HSE06's energy and levels on r²SCAN+rVV10's orbitals, without self-consistency. It hasn't been checked against measurements. A search with twice the effort, from another seed, found a lower form, by over 0.02 J/m², in 3 of 34 films with an ending or moved ions that keep their phase. The largest gain was 0.09 J/m², or 8% of their mean surface energy. The records give the forms so found, but a film with no such start may have missed as much. With hydrogen on the faces, the levels depend on which of several nearly tied arrangements is lowest. In 33 of our first 94 watered films with several forms, those within 0.1 eV of each other differed by over 0.5 eV in the vacuum's step, and by up to 1.9 eV, or 30% of an ionisation energy."], "members": [{"member": "nothing", "note": "A film that we count as having left this phase is 0.20 J/m² lower in r²SCAN+rVV10. Its faces have over 11 μC/cm² of uncancelled charge. Any faces with which it leaves its phase are passed over, so its faces needn't be those that it has at other thicknesses.", "r²SCAN+rVV10": 31.0}, {"member": "1 × (H⁺ taken off on the polarisation's positive face and H⁺ added on its negative one)", "r²SCAN+rVV10": 107.0}]}]}